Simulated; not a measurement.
{"formula": "CdGeAs2", "space_group": "I-42d", "property": "dielectric response", "method": {"name": "r²SCAN perturbation theory for the field, and r²SCAN+rVV10 finite displacements for the vibrations, at 0 K", "program": "dft", "known_error": "In our tests against measurements, in r²SCAN, electronic permittivities were typically 5% off (81 crystals)."}, "caution": "Some of these results are doubtful; see the notes after them.", "structure": {"cell": {"a": 5.956, "c": 11.243}, "sites": [["Cd", "4a", 0, 0, 0], ["Ge", "4b", 0, 0, 0.5], ["As", "8d", 0.2784, 0.25, 0.125]], "relaxed_in": "r²SCAN+rVV10", "starting_structure": "a calculated one from the Materials Project"}, "values": {"static_permittivity": null, "electronic_permittivity": null, "ionic_permittivity": null, "refractive_index": null, "principal_refractive_indices": null, "birefringence": null, "reflectance_below_the_gap": null, "electronic_polarisability_Å3_per_formula_unit": null, "static_permittivity_tensor": null, "electronic_permittivity_tensor": null, "born_charges_e": null, "infrared_active_frequencies_cm-1": null, "permittivity_that_each_adds": null, "other_optical_frequencies_cm-1": null, "highest_polar_longitudinal_frequency_cm-1": null}, "measured": ["The measured highest Raman-active phonon that isn't an LO mode is 274 cm⁻¹, at room temperature, by Raman scattering, on a slice of an ingot (Romcevic et al., Physica B: Condensed Matter, 2024).", "The measured refractive index is 3.59, for light of 11 μm polarised along c, by refraction through a prism (quoted by Durvasula and Murarka, GACIAC HB-84-01, 1984).", "The measured refractive index is 3.503, for light of 11 μm polarised in the basal plane, by refraction through a prism (quoted by Durvasula and Murarka, GACIAC HB-84-01, 1984).", "A measured frequency includes anharmonicity, which a harmonic one leaves out, and a mode that the measurement doesn't see can lie higher.", "An index that is measured with visible or near-infrared light lies above its long-wavelength limit, and the more so the nearer the light is to the gap."], "ground_state": {"method": "r²SCAN+rVV10", "program": "dft", "energy_above_hull_meV_per_atom": 0, "magnetic_order": "none"}, "notes_on_the_results": {"notes": ["The numbers that follow are only as calculated, and are too unsure to count as results. In r²SCAN+rVV10 the least direct gap is only 0.16 eV, which is too small for us to rely on the response to a field. The response to a field didn't converge with the k-points. The DFT code puts the error of ε∞ at 23.", "Electronic permittivity ε∞, with the ions held: 14.10 in the plane of a and b and 15.60 along c, with a mean of 14.60. Well below the gap and above the vibrations, the mean gives a refractive index of 3.821, and the birefringence is 0.195, with the higher index for a field along c.", "Born charges in e, as means over directions: Cd +2.17 (principal values +1.87, +2.32 and +2.32), Ge +2.00, As −2.09.", "Static permittivity, with the ions free and the cell held: 16.5 in the plane of a and b and 17.6 along c, with a mean of 16.9. Of the 2.27 that the ions add to the mean permittivity, 0.66 comes from the vibration at 267 cm⁻¹ (kinetic energy 53% Ge and 46% As), 0.40 from that at 202 cm⁻¹ (73% As and 23% Cd) and 0.39 from that at 157 cm⁻¹ (49% Cd, 30% Ge and 22% As). The lowest vibration that adds 0.1 or more is at 93 cm⁻¹ (40% As, 38% Ge and 23% Cd), and adds 0.13. The polar vibrations' mean frequency, weighted by what each adds and taken over inverse squares, is 174 cm⁻¹. That leaves out those under 70 cm⁻¹, which together add only 0.05.", "Optical vibrations at Γ, without the longitudinal shift, in cm⁻¹: 44* (×2), 70*, 72, 93* (×2), 157* (×2), 185, 191, 193, 198* (×2), 202*, 206, 253, 254* (×2), 266*, 267* (×2). Those marked * are infrared-active. The lowest optical vibration's kinetic energy is 61% Cd and 33% As, and the highest one's 53% Ge and 46% As. With the field that a long polar wave brings, the highest frequency in any direction is 277 cm⁻¹.", "The remaining notes are on the crystal's structure and ground state.", "In r²SCAN+rVV10, a gap as narrow as this crystal's is often half the real one, or less."]}, "run_times": {"this_property": ["r²SCAN+rVV10 finite-difference Γ-point phonons with their ground state (8 atoms, 200 k-points): 2.0 min on 16 vCPUs (AMD EPYC).", "r²SCAN DFPT permittivity and Born charges with their ground state (8 atoms, 200 k-points, 800-point k-mesh for the field's response in a reduced basis): 3.2 min on 16 vCPUs (AMD EPYC).", "r²SCAN DFPT permittivity and Born charges with their ground state (8 atoms, 800 k-points, 1,920-point k-mesh for the field's response in a reduced basis): 15 min on 32 vCPUs (Intel Xeon).", "Together these used 9.2 vCPU-hours."]}}